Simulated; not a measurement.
{"formula": "BaGe2As2", "space_group": "P4_2mc", "property": "Seebeck coefficient against doping and temperature", "of": {"carriers": "electrons"}, "method": {"name": "Boltzmann equation at a constant relaxation time, on r²SCAN's bands with spin–orbit coupling and without rVV10", "program": "The DFT code and BoltzTraP2 26.3.1", "known_error": "In our tests on 18 doped crystals with gaps under 1 eV in r²SCAN, it missed 76 measured coefficients by 24 μV/K in the median, and nine in ten by under 100. Our checks add no k-points between the lines that a note describes, so a value can occasionally be off by several times what they show, above all where many bands cross near an edge, as in a supercell."}, "notes": ["Each mass is that of one parabolic band with as many electrons and the same conductivity or Seebeck coefficient. Those are of the electrons alone, and count the undoped crystal's own among them.", "The values without an axis are for grains of all orientations side by side.", "While one sign of carrier conducts, the coefficient depends on how the relaxation time changes with energy, and not on its length. The second set of values has scattering in proportion to the density of states, which in doped crystals missed measurements by more, nearly always falling short, and sometimes had the wrong sign.", "Doping only moves the Fermi level in the static crystal's bands, which is crude at 10²¹ per cm³. Phonon drag and polarons are left out, and whether the crystal can be so doped or so heated isn't calculated."], "caution": "Some of these results are doubtful; see the notes after them.", "structure": {"cell": {"a": 7.815, "c": 8.663}, "sites": [["Ba", "2a", 0, 0, 0], ["Ba", "2c", 0, 0.5, 0.023], ["Ge", "4e", 0.1633, 0.5, 0.6076], ["Ge", "4e", 0.3346, 0.5, 0.3673], ["As", "8f", 0.2307, 0.2457, 0.7555]], "relaxed_in": "r²SCAN+rVV10", "starting_structure": "a measured one from the Crystallography Open Database"}, "values": {"net_doping_per_cm3": [1e+18, 1e+19, 1e+20, 1e+21], "seebeck_coefficient_microvolt_per_K": {"300 K": [-466, -273, -115, -25], "600 K": [-389, -375, -196, -60], "900 K": [-77, -316, -246, -89]}, "seebeck_coefficient_with_scattering_by_density_of_states_microvolt_per_K": {"300 K": [-396, -207, -54, -9], "600 K": [-10, -286, -118, -25], "900 K": [194, -20, -162, -41]}, "seebeck_coefficient_by_axis_microvolt_per_K": {"a": {"300 K": [-468, -275, -118, -28], "600 K": [-418, -381, -201, -64], "900 K": [-124, -340, -252, -93]}, "c": {"300 K": [-458, -265, -101, -7], "600 K": [-278, -351, -170, -28], "900 K": [75, -211, -213, -56]}}, "conductivity_over_relaxation_time_1e18_per_ohm_m_s": {"300 K": [0.087, 0.86, 7.7, 42], "600 K": [0.099, 0.71, 6.5, 40], "900 K": [0.49, 0.75, 5.5, 38]}, "conductivity_over_relaxation_time_by_axis_1e18_per_ohm_m_s": {"a": {"300 K": [0.1, 1.0, 9.3, 56], "600 K": [0.12, 0.87, 8.1, 54], "900 K": [0.56, 0.92, 6.9, 50]}, "c": {"300 K": [0.054, 0.53, 4.5, 16], "600 K": [0.062, 0.39, 3.4, 14], "900 K": [0.35, 0.41, 2.6, 13]}}, "undoped_seebeck_coefficient_microvolt_per_K": {"300 K": -42, "600 K": -36, "900 K": -30}, "undoped_seebeck_coefficient_with_scattering_by_density_of_states_microvolt_per_K": {"300 K": 490, "600 K": 286, "900 K": 207}, "undoped_seebeck_coefficient_by_axis_microvolt_per_K": {"a": {"300 K": -113, "600 K": -89, "900 K": -77}, "c": {"300 K": 154, "600 K": 118, "900 K": 113}}, "undoped_conductivity_over_relaxation_time_1e18_per_ohm_m_s": {"300 K": 0.00043, "600 K": 0.071, "900 K": 0.49}, "undoped_conductivity_over_relaxation_time_by_axis_1e18_per_ohm_m_s": {"a": {"300 K": 0.00047, "600 K": 0.079, "900 K": 0.56}, "c": {"300 K": 0.00034, "600 K": 0.055, "900 K": 0.37}}, "undoped_carriers_of_each_sign_per_cm3": {"300 K": 2400000000000000.0, "600 K": 4.7e+17, "900 K": 3.8e+18}, "fermi_level_above_the_conduction_band_bottom_eV": {"300 K": [-0.07, -0.01, 0.09, 0.28], "600 K": [-0.2, -0.09, 0.05, 0.28], "900 K": [-0.26, -0.19, -0.01, 0.26]}, "conductivity_mass_in_electron_masses": {"300 K": [0.33, 0.33, 0.36, 0.67], "600 K": [0.4, 0.4, 0.43, 0.7], "900 K": [0.49, 0.49, 0.52, 0.74]}, "seebeck_mass_in_electron_masses": {"300 K": [0.81, 0.82, 0.92, 0.85], "600 K": [0.94, 0.95, 1.0, 1.0], "900 K": [1.0, 1.0, 1.0, 1.0]}, "highest_power_factor_over_relaxation_time_1e10_W_per_m_K2_s": {"300 K": 10, "600 K": 27, "900 K": 40}, "doping_at_that_power_factor_per_cm3": {"300 K": 2e+20, "600 K": 2e+20, "900 K": 3e+20}, "seebeck_coefficient_at_that_power_factor_microvolt_per_K": {"300 K": -88, "600 K": -149, "900 K": -164}, "with_a_coefficient_of_at_least_100_microvolt_per_K": {"highest_power_factor_over_relaxation_time_1e10_W_per_m_K2_s": {"300 K": 10}, "doping_at_that_power_factor_per_cm3": {"300 K": 1e+20}, "seebeck_coefficient_at_that_power_factor_microvolt_per_K": {"300 K": -101}}, "gap_of_these_bands_eV": 0.42}, "ground_state": {"method": "r²SCAN+rVV10", "program": "dft", "energy_above_hull_meV_per_atom": 0, "magnetic_order": "none"}, "notes_on_the_results": {"notes": ["The undoped crystal's own electrons and holes change the coefficient by 10 μV/K or more up to 10¹⁸ per cm³ at 600 K and up to 10¹⁹ at 900 K, and the second set's often at heavier doping and lower temperature too. Those values hang on the gap, and on giving electrons and holes the same relaxation time. r²SCAN usually makes a gap too narrow. HSE06 gives these bands a gap of 0.69 eV.", "The bands have a gap of 0.42 eV, against a gap of 0.42 eV without spin–orbit coupling.", "Within 0.3 eV of their bottom, the conduction bands have minima at a point near k = (0.29, 0, 0) (4 valleys), at a point near k = (0.5, 0, 0.35) (4 valleys, 0.15 eV higher) and at Γ (one valley, 0.19 eV higher). Here k is in the reciprocal axes of the conventional cell. Valleys with a barrier of under 15 meV between them count as one. Where two bands cross, the interpolation can make the crossing look like a valley.", "The sums count the calculated bands' states within 1.2 eV of the band edges, with BoltzTraP2's limit on the Fermi function's argument (fd._FD_XMAX) set to 60. For the second set, our script finds the mean squared velocity at each energy in bins of 0.005 meV, on up to eight randomly shifted k-meshes.", "BoltzTraP2 interpolated the bands from 319 k-points that symmetry leaves distinct, and misses further points near the edges by about 2 meV. The crystal's lattice planes lie up to 8.7 Å apart, so each k-point near a band edge was put on a line of 20 across the zone, at right angles to those planes. As a check, the sums were repeated with lines of half as many, and with a Fourier series that is smoother from one line to the next, each time with other random shifts. That changes the given tables of Seebeck coefficients and conductivities by 2% or less, with a coefficient's size taken as at least 86 μV/K and at most 500.", "The undoped values hang on the gap, and the coefficient above all on the assumption that electrons and holes have the same relaxation time. At 300, 600 and 900 K the two sets disagree even in its sign, so the bands alone don't settle it. At 300 K they hold only for a perfect crystal, since a real one's defects can outnumber so few carriers.", "The highest power factor is sought among the dopings of 10¹⁷ to 10²¹ per cm³ that give the coefficient the carriers' own sign, and leave the Fermi level within 0.5 eV of the gap. At 300 K its coefficient is under 100 μV/K in size, so the carriers' own conduction of heat would leave a poor thermoelectric.", "The remaining notes are on the crystal's structure and ground state.", "In r²SCAN+rVV10, a gap as narrow as this crystal's is often half the real one, or less."]}, "run_times": {"this_property": ["r²SCAN single point, 2 runs (20 atoms): 18 s (3×3×3 k-mesh) and 43 s (5×5×5 k-mesh) on 4 vCPUs (AMD EPYC).", "r²SCAN single point with band energies, 2 runs (20 atoms, 48 k-points): 18 s (bands at 16 k-points) and 30 s (bands at 46 k-points) on 16 vCPUs (AMD EPYC).", "r²SCAN+SOC single point with band energies, 3 runs (20 atoms, 36 k-points): from 45 s (bands at 18 k-points) to 2.5 min (bands at 81 k-points) on 16 vCPUs (AMD EPYC), summing to 5.5 min.", "r²SCAN+SOC single point with band energies, 2 runs (20 atoms, 36 k-points): 5.5 min (bands at 87 k-points) and 7.9 min (bands at 88 k-points) on 16 vCPUs (Intel Xeon).", "BoltzTraP2, band interpolation and Boltzmann transport, 3 runs (20 atoms, 22 bands): from 9 s to 14 s (both of those: 319 irreducible k-points) on 4 vCPUs (Intel Xeon), summing to 34 s.", "BoltzTraP2, band interpolation and search for valleys (20 atoms, 22 bands, 150 irreducible k-points): 2 s on 4 vCPUs (Intel Xeon).", "Together these used 5.4 vCPU-hours."]}}